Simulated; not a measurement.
{"formula": "Ti8C5", "space_group": "R-3m", "property": "Bader charges", "method": {"name": "r²SCAN, with Bader's analysis of the density", "program": "our DFT code", "known_error": "In our tests on over 100 crystals, our DFT code's and VASP's mean charges of an element differed by 0.01 e in the median, and by about 0.3 e at most, in perchlorates, where our DFT code's match a calculation with all the electrons."}, "notes": ["Sites are numbered by element in the order of the structure's list, and are given only where an element's atoms differ by 0.05 e or more.", "A Bader charge is not an oxidation state: in a salt it's usually smaller, and in an alloy it also counts how the atoms share the space.", "Our own script averages the atoms' charges, and gives any maximum of the density on a bond between two like atoms of a non-metal or metalloid to those atoms.", "Electrons between the atoms, as in an electride, count as an atom's unless the density has a maximum there.", "The remaining notes are on the crystal's structure and ground state.", "A crystal with this formula and space group has been made, but this one began from another, predicted structure, and needn't have the same arrangement of atoms."], "caution": "The crystal's structure or ground state is in some doubt; see the notes after the results.", "structure": {"cell": {"a": 3.084, "c": 58.222}, "sites": [["Ti", "6c", 0, 0, 0.0616], ["Ti", "6c", 0, 0, 0.1886], ["Ti", "6c", 0, 0, 0.3129], ["Ti", "6c", 0, 0, 0.4392], ["C", "3a", 0, 0, 0], ["C", "6c", 0, 0, 0.1253], ["C", "6c", 0, 0, 0.377]], "relaxed_in": "r²SCAN", "starting_structure": "a calculated one from the Materials Project"}, "values": {"mean_charges_e": {"Ti": 1.29, "C": -2.06}, "charges_of_unlike_sites_e": {"Ti1": 1.14, "Ti2": 1.11, "Ti3": 1.76, "Ti4": 1.15, "C1": -1.89, "C2": -2.23, "C3": -1.99}, "mean_basin_volumes_Å3": {"Ti": 11.6, "C": 13.5}}, "ground_state": {"method": "r²SCAN", "program": "our DFT code", "energy_above_hull_meV_per_atom": 53, "magnetic_order": "ferromagnetic", "kind_of_order_is_decided_in_this_method": false}, "notes_on_the_results": {"notes": ["The remaining notes are on the crystal's structure and ground state.", "Another structure of this formula, one from the Materials Project in space group R-3m too but with its atoms arranged differently, lies 32 meV per atom below the crystal.", "The magnetic order is undecided, since the lowest states are too close to rank with confidence. DFT often gives a metal weak moments that the real one lacks, so this one's may not be real."]}, "run_times": {"this_property": ["Our DFT code, r²SCAN single point with Bader charges (13 atoms, 512 k-points, spin-polarised): 24 s on 16 vCPUs (AMD EPYC)."]}}